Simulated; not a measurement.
{"material": "amorphous SiO₂/largely crystalline HfO₂ with an oxide layer of Bi", "family": "dipole layers between amorphous silica and largely crystalline hafnia", "design": {"dopant": "Bi", "codopant": null, "share": 50}, "added_cations_1e14_per_cm2": {"Bi": 7.26}, "method": "Learned potentials made this structure. NEP89 quenched the two films, and PET-MAD relaxed them, and then, with every mass set to 25 u, melted the middle of the stack at 5000 K, held it at 3200 K for 4.5 ps, cooled it to 1400 K in 9 ps and then to 100 K, and relaxed it. r²SCAN at 500 eV (PAW, Γ point, dipole correction) then relaxed it for up to 12 steps, towards 0.12 eV/Å. Atoms tagged 0 stayed where the potentials put them, and those tagged 2 moved as one body. The undoped stacks' and crystalline oxides' values were calculated beforehand in the DFT code, with the same PAW files. A threshold shift is the vacuum step of a blank, which is the same stack with a layer of HfO₂, less this stack's.", "check_against_measurements": "This method missed its check: for six elements, differences between mean shifts were 0.32 V off, where 0.25 was allowed and predicting no change gives 0.44. That supports a large change's direction, and not its size. The other quantities are unchecked. No measured shift was compared for Bi.", "limits": "There is no silicon channel, gate metal or fixed charge, and the layer was put at the interface by hand. The potentials have no explicit long-range electrostatics. PET-MAD's energies favour large dipoles more than r²SCAN's do, so it probably exaggerates differences between layers. The slab's free faces can set its gap. The melt's height is fixed by an assumed volume for each oxide, which the added thickness mostly repeats.", "note": "This is one small glass. Its step scatters from glass to glass by 0.6 to 1.2 V, depending on the layer, so only the mean of many is a prediction. A state's shares are as the DFT code divides it among the atoms, and another division would give other shares.", "zero_of_the_shifts": "The blank only adds HfO₂ to HfO₂, which should shift nothing, yet its vacuum step lies 0.26 ± 0.05 V from that of the stack with no layer, for an unknown cause. So the zero of these shifts is unsure by about that much, and those from the blank were mostly more negative than the measured ones.", "threshold_shift_of_all_cells_V": {"mean": -0.673, "standard_error": 0.064, "cells": 128, "mean_from_the_stack_with_no_layer": -0.408}, "r2SCAN": {"vacuum_step_hafnia_less_silica_eV": 0.108, "slab_gap_eV": 2.976, "highest_filled_state_shares": {"O": 0.95, "Si": 0.0, "Hf": 0.05, "Bi": 0.0}, "lowest_empty_state_shares": {"O": 0.41, "Si": 0.02, "Hf": 0.01, "Bi": 0.56}, "threshold_shift_V": -1.496, "largest_force_left_eV_per_angstrom": 0.047, "dopants": {"Bi": {"effective_coordination_number": 3.23, "oxygen_bond_angstrom": 2.135, "share_of_its_oxygens_on_Si": 0.45, "share_of_its_oxygens_on_Hf": 0.4}}, "Si_O_Si_bridges": 43, "oxygens_on_one_Si": 10, "O_O_bonds": 0}, "structure_from_the_learned_potentials": {"cell_angstrom": [10.5, 10.5, 30.0], "elements": "O O O Si O O Si Si O O O O O O Si O O Si Si O O O Si O O Si Si Si Si O O O Si Si O O O O O O O O O Si O Si O O O O O O Si Si Si O Si O Si O Si O O Si O Si Si O O O O O O O Hf O O O Hf O O O Hf O O O O Hf Hf Hf O Hf Hf Hf O Hf Hf O Hf O Hf Hf O O O Hf Hf O O O O O Hf O O O Hf O O O Hf Hf O Hf O Hf Hf O O O O O O O O O Hf O O O O O O O O O O Bi Bi O O O Bi O Bi O Bi O Bi Bi Bi O O O", "tags": "00101011101100111000011000001111010101111000110011001100011111110000110021212221121112122211212111211121221221111212221222212111111222112222121211111111111111111111", "positions_angstrom": [[1.993, 1.491, 9.041], [4.124, 2.274, 7.644], [1.637, 8.926, 12.623], [9.264, 4.665, 6.12], [8.332, 8.524, 9.844], [5.684, 2.677, 5.612], [4.598, 9.908, 9.752], [3.88, 3.999, 11.35], [8.747, 0.2, 10.915], [8.797, 4.752, 7.674], [7.038, 9.123, 12.086], [1.036, 5.71, 9.818], [2.145, 7.383, 8.104], [10.11, 0.345, 8.796], [6.531, 5.231, 10.872], [9.561, 8.626, 12.416], [3.534, 3.46, 9.882], [0.971, 0.713, 8.033], [4.201, 2.12, 6.038], [4.209, 0.537, 5.676], [8.827, 8.846, 6.129], [4.624, 2.85, 12.167], [8.762, 10.056, 9.388], [0.707, 1.694, 6.751], [6.186, 9.282, 6.109], [2.077, 8.446, 6.871], [9.853, 7.606, 6.439], [4.667, 9.713, 6.497], [4.327, 4.455, 15.901], [3.11, 0.817, 12.666], [7.556, 4.393, 11.804], [6.692, 4.711, 9.336], [0.854, 7.152, 9.068], [8.873, 3.507, 11.432], [7.365, 2.613, 7.743], [4.959, 5.201, 11.268], [4.688, 10.034, 8.085], [3.074, 9.633, 10.174], [1.441, 9.959, 18.743], [0.615, 8.187, 10.316], [4.461, 5.386, 14.571], [10.065, 7.369, 8.065], [2.804, 2.816, 5.465], [7.881, 3.848, 8.661], [5.106, 0.573, 10.893], [4.739, 1.347, 15.369], [1.689, 9.894, 7.476], [1.978, 3.761, 7.742], [10.328, 4.199, 11.636], [7.006, 6.726, 11.063], [3.549, 8.567, 6.196], [7.71, 10.076, 8.132], [4.632, 1.226, 12.368], [1.024, 5.214, 11.365], [2.926, 2.761, 8.611], [8.186, 3.61, 5.446], [1.425, 3.113, 6.357], [5.582, 8.631, 9.983], [8.466, 9.843, 12.332], [5.356, 0.99, 13.833], [6.965, 8.269, 10.706], [8.871, 2.283, 12.424], [4.394, 2.913, 15.344], [0.475, 8.039, 11.959], [9.304, 6.249, 5.703], [7.235, 2.443, 6.121], [7.643, 9.903, 6.522], [7.726, 0.898, 5.83], [8.767, 3.18, 9.846], [2.447, 4.593, 11.884], [0.268, 4.088, 5.786], [0.856, 7.983, 5.888], [8.342, 4.834, 24.501], [9.474, 8.325, 20.885], [1.798, 3.081, 24.125], [0.151, 1.292, 16.915], [8.34, 1.335, 24.497], [0.327, 10.082, 22.74], [9.713, 8.332, 23.026], [4.215, 1.304, 20.838], [6.952, 8.328, 20.635], [0.325, 3.084, 22.738], [5.492, 8.291, 19.236], [6.906, 4.819, 20.606], [1.688, 4.84, 20.617], [3.05, 10.089, 22.542], [4.207, 8.35, 20.886], [1.799, 10.082, 24.127], [1.799, 6.581, 24.121], [7.05, 6.582, 24.129], [4.166, 3.011, 18.903], [2.784, 3.075, 20.37], [4.465, 8.334, 23.023], [2.822, 10.086, 20.372], [3.093, 8.334, 24.493], [8.12, 10.12, 20.437], [8.016, 6.524, 20.482], [6.738, 6.544, 18.782], [7.046, 3.082, 24.126], [0.537, 1.378, 14.093], [8.047, 3.062, 20.389], [0.25, 4.796, 19.127], [0.65, 1.333, 24.553], [4.572, 8.496, 14.568], [3.093, 4.832, 24.492], [9.713, 1.332, 23.026], [0.211, 1.372, 19.009], [5.902, 8.336, 24.554], [5.575, 3.081, 22.735], [4.248, 10.036, 18.893], [9.405, 3.087, 18.91], [8.77, 8.138, 16.727], [5.458, 1.37, 19.145], [3.052, 6.584, 22.537], [5.808, 8.474, 17.068], [5.577, 6.584, 22.739], [4.46, 1.332, 23.026], [0.652, 4.835, 24.551], [9.313, 6.559, 18.911], [8.301, 10.083, 22.542], [7.048, 10.082, 24.126], [9.711, 4.833, 23.026], [8.343, 8.332, 24.499], [5.424, 4.759, 19.069], [0.652, 8.33, 24.552], [2.803, 6.585, 20.4], [0.249, 8.364, 19.288], [9.452, 1.316, 20.835], [10.401, 5.216, 17.005], [3.373, 0.434, 15.694], [6.653, 3.045, 18.856], [8.3, 6.582, 22.543], [0.327, 6.582, 22.732], [5.901, 4.832, 24.55], [1.68, 1.294, 20.513], [9.465, 4.854, 20.849], [4.464, 4.832, 23.022], [5.899, 1.332, 24.552], [3.046, 3.078, 22.538], [3.092, 1.334, 24.501], [4.191, 4.83, 20.811], [8.297, 3.086, 22.542], [1.674, 8.372, 20.725], [5.579, 10.083, 22.733], [6.896, 1.299, 20.631], [1.343, 6.663, 18.902], [8.472, 0.035, 13.783], [1.246, 5.134, 15.426], [3.586, 7.017, 13.558], [9.421, 10.065, 18.892], [5.428, 4.804, 17.014], [2.841, 4.623, 16.584], [3.787, 8.718, 16.447], [4.204, 6.672, 18.928], [8.23, 6.199, 17.061], [5.719, 0.984, 16.607], [9.066, 1.925, 14.431], [2.123, 7.072, 15.124], [7.457, 9.855, 16.775], [1.695, 0.17, 11.391], [1.154, 0.084, 15.617], [0.714, 6.484, 12.336], [6.791, 10.119, 18.797], [1.393, 3.112, 18.827]]}, "structure_after_r2SCAN": {"cell_angstrom": [10.5, 10.5, 30.0], "elements": "O O O Si O O Si Si O O O O O O Si O O Si Si O O O Si O O Si Si Si Si O O O Si Si O O O O O O O O O Si O Si O O O O O O Si Si Si O Si O Si O Si O O Si O Si Si O O O O O O O Hf O O O Hf O O O Hf O O O O Hf Hf Hf O Hf Hf Hf O Hf Hf O Hf O Hf Hf O O O Hf Hf O O O O O Hf O O O Hf O O O Hf Hf O Hf O Hf Hf O O O O O O O O O Hf O O O O O O O O O O Bi Bi O O O Bi O Bi O Bi O Bi Bi Bi O O O", "tags": "00101011101100111000011000001111010101111000110011001100011111110000110021212221121112122211212111211121221221111212221222212111111222112222121211111111111111111111", "positions_angstrom": [[1.993, 1.491, 9.041], [4.124, 2.274, 7.644], [1.636, 8.93, 12.587], [9.264, 4.665, 6.12], [8.334, 8.518, 9.831], [5.684, 2.677, 5.612], [4.611, 9.872, 9.733], [3.903, 3.971, 11.329], [8.779, 0.196, 10.903], [8.797, 4.752, 7.674], [7.069, 9.15, 12.075], [1.033, 5.701, 9.782], [2.145, 7.383, 8.104], [10.11, 0.345, 8.796], [6.573, 5.226, 10.881], [9.557, 8.572, 12.372], [3.554, 3.471, 9.851], [0.971, 0.713, 8.033], [4.201, 2.12, 6.038], [4.209, 0.537, 5.676], [8.827, 8.846, 6.129], [4.558, 2.76, 12.112], [8.768, 10.053, 9.386], [0.707, 1.694, 6.751], [6.186, 9.282, 6.109], [2.077, 8.446, 6.871], [9.853, 7.606, 6.439], [4.667, 9.713, 6.497], [4.783, 4.42, 15.493], [3.318, 0.564, 12.679], [7.6, 4.385, 11.794], [6.727, 4.75, 9.33], [0.854, 7.152, 9.068], [8.904, 3.472, 11.431], [7.365, 2.613, 7.743], [4.999, 5.145, 11.234], [4.688, 10.034, 8.085], [3.107, 9.606, 10.184], [2.038, 9.757, 18.104], [0.626, 8.194, 10.293], [4.707, 5.293, 14.107], [10.065, 7.369, 8.065], [2.804, 2.816, 5.465], [7.881, 3.848, 8.661], [5.188, 0.579, 10.76], [5.112, 1.29, 15.152], [1.689, 9.894, 7.476], [1.978, 3.761, 7.742], [10.365, 4.174, 11.594], [7.003, 6.732, 11.12], [3.549, 8.567, 6.196], [7.71, 10.076, 8.132], [4.761, 1.142, 12.267], [1.037, 5.206, 11.328], [2.926, 2.761, 8.611], [8.186, 3.61, 5.446], [1.425, 3.113, 6.357], [5.597, 8.594, 9.974], [8.517, 9.838, 12.314], [5.659, 0.924, 13.606], [6.981, 8.266, 10.714], [8.933, 2.287, 12.454], [4.718, 2.841, 15.054], [0.486, 8.028, 11.929], [9.304, 6.249, 5.703], [7.235, 2.443, 6.121], [7.643, 9.903, 6.522], [7.726, 0.898, 5.83], [8.766, 3.166, 9.837], [2.471, 4.595, 11.83], [0.268, 4.088, 5.786], [0.856, 7.983, 5.888], [8.981, 4.613, 23.903], [10.108, 8.094, 20.296], [2.437, 2.861, 23.527], [0.549, 1.072, 16.329], [8.979, 1.114, 23.899], [0.966, 9.862, 22.142], [10.352, 8.111, 22.428], [4.824, 1.079, 20.219], [7.582, 8.094, 20.107], [0.964, 2.863, 22.14], [6.125, 8.066, 18.717], [7.525, 4.624, 20.024], [2.309, 4.608, 20.006], [3.688, 9.868, 21.944], [4.828, 8.148, 20.305], [2.438, 9.862, 23.529], [2.438, 6.36, 23.523], [7.688, 6.361, 23.531], [4.774, 2.825, 18.309], [3.398, 2.845, 19.777], [5.104, 8.113, 22.426], [3.432, 9.881, 19.795], [3.732, 8.114, 23.895], [8.727, 9.892, 19.856], [8.665, 6.318, 19.899], [7.356, 6.351, 18.213], [7.685, 2.861, 23.528], [0.846, 1.141, 13.625], [8.647, 2.858, 19.805], [0.86, 4.564, 18.536], [1.289, 1.112, 23.955], [4.794, 8.514, 14.214], [3.732, 4.611, 23.894], [10.352, 1.112, 22.428], [0.791, 1.149, 18.465], [6.541, 8.115, 23.956], [6.214, 2.86, 22.138], [4.816, 9.788, 18.283], [10.001, 2.866, 18.333], [9.194, 7.881, 15.962], [6.079, 1.184, 18.519], [3.69, 6.363, 21.94], [6.282, 8.247, 16.526], [6.216, 6.363, 22.141], [5.099, 1.111, 22.428], [1.291, 4.614, 23.953], [9.91, 6.41, 18.272], [8.94, 9.862, 21.944], [7.687, 9.862, 23.528], [10.35, 4.612, 22.428], [8.982, 8.112, 23.901], [6.033, 4.557, 18.517], [1.291, 8.109, 23.954], [3.406, 6.36, 19.816], [0.862, 8.142, 18.704], [10.08, 1.081, 20.228], [10.892, 4.914, 16.45], [3.796, 0.357, 15.557], [7.268, 2.87, 18.258], [8.938, 6.362, 21.945], [0.966, 6.361, 22.134], [6.54, 4.612, 23.952], [2.279, 1.065, 19.933], [10.094, 4.662, 20.234], [5.103, 4.611, 22.424], [6.538, 1.111, 23.954], [3.685, 2.857, 21.94], [3.731, 1.113, 23.903], [4.807, 4.616, 20.224], [8.936, 2.865, 21.944], [2.298, 8.167, 20.119], [6.218, 9.863, 22.135], [7.534, 1.098, 20.006], [1.942, 6.442, 18.313], [8.639, 0.036, 13.753], [1.832, 4.922, 14.98], [3.836, 7.048, 13.202], [10.0, 9.798, 18.29], [6.037, 4.724, 16.439], [3.38, 4.691, 16.306], [4.204, 8.562, 16.211], [4.807, 6.47, 18.363], [8.751, 5.956, 16.482], [6.193, 0.954, 16.305], [9.537, 1.848, 14.415], [2.385, 6.957, 14.749], [7.947, 9.571, 16.198], [1.746, 0.223, 11.441], [1.685, -0.142, 15.117], [0.732, 6.474, 12.292], [7.354, 9.844, 18.271], [1.986, 2.858, 18.232]]}, "run_times": ["melt and quench of 2 cells with the learned potential PET-MAD, 64 runs (164 atoms): 2,056 to 6,137 s each on 4 vCPUs (AMD EPYC, Intel Xeon).", "r²SCAN relaxation, 128 runs (164 atoms): 102 to 1,683 s each on 16 vCPUs (AMD EPYC, Intel Xeon).", "HSE06 single point, 4 runs (164 atoms): 392 to 1,036 s each on 16 vCPUs (AMD EPYC, Intel Xeon)."]}